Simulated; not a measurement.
{"title": "Dissociative adsorption, on bare β-Si₃N₄(0001): SiCl₄ dissociates at its bond to Cl", "sort": "dissociative adsorption", "process": "Steps of this sort occur in chemical vapour and atomic layer deposition. These molecules and this surface are one of many combinations that were calculated for comparison, and need not be a working process.", "equation": "SiCl₄ → SiCl₃* + Cl*", "notation": "A star marks what is bound to the surface.", "surface": "bare β-Si₃N₄(0001)", "molecules": ["SiCl₄, silicon tetrachloride"], "series": [{"series": "on several surfaces: SiCl₄ dissociates at its bond to Cl", "what_changes": "the surface", "here": "bare β-Si₃N₄(0001)"}, {"series": "on bare β-Si₃N₄(0001): MCl₄ dissociates at its bond to Cl", "what_changes": "the central atom M", "here": "Si"}, {"series": "on bare β-Si₃N₄(0001): a precursor of Si dissociates at its bond to Cl", "what_changes": "the rest of the precursor", "here": "SiCl₄"}], "method": {"slab": "The slab was cut from the bulk crystal, with five atomic planes. Its lowest layers are held at the bulk's places, and their cut bonds are capped with H. Its top was annealed with the learned potential PET-MAD-S 1.6, and r²SCAN+rVV10 then chose among several forms. The cell has r²SCAN+rVV10's own lattice constants. This is the cleaved face, whose threefold Si and twofold N atoms have states in the gap. The crystal's own narrow channels run straight through the slab, to its held back. For this record DFT relaxed all but the 60 held atoms of the slab's 123 (Si₄₅N₆₀H₁₈), in a periodic cell of 13.16 by 13.16 Å at 120° (1.50 nm²) that is 25 Å high. Any DFT that went into making the slab beforehand, as for its lattice constants, was done in our DFT code, another plane-wave PAW code.", "dft": "Plane-wave PAW DFT in VASP 6.6.1, with a cutoff of 500 eV, the Γ point alone, Gaussian smearing of 0.01 eV and a dipole correction. Each gas is one molecule in a box, at the same cutoff. The PAW datasets are VASP's Cl_h, H_GW, N_GW_new and Si, whose projectors are applied in real space on slabs. Structures were converged on r²SCAN+rVV10's own forces, to 0.03 eV/Å unless a doubt says otherwise, by our optimiser, in which a learned potential only chooses the next point, or for some of this step's minima by a preconditioned L-BFGS on DFT's forces alone. Each energy is then a single point from a fresh start, with its total moment held at a whole number. Where a closed shell on a slab had orbitals that polarise easily, or a narrow gap, a start with opposed moments was tried too, and a triplet if that won, if the gap was narrow or, in r²SCAN+rVV10, if one atom had filled and empty levels close together. A molecule with a small gap was tried at other total moments. Other methods began from r²SCAN+rVV10's moments, and on a slab kept an open shell's total. The lowest state is given, and that search can miss a lower one. The values in HSE06-D3(BJ), rev-vdW-DF2 and RPBE are such single points on r²SCAN+rVV10's structures, and not those methods' own minima or saddles. RPBE has no dispersion term, so can put a state that dispersion binds, as it does a large adsorbed molecule, far too high. Short launches in RPBE start each run, seed its spins, and print the charges of r²SCAN+rVV10's orbitals, which they then hold still. Their energies and forces, of which VASP can warn, aren't used.", "search": "Paths were searched with the potential PET-MAD (PET-MAD-S 1.6, learned from r²SCAN without spin), with D3(BJ) added. From 12 choices of reacting atoms it relaxed 197 poses with the bonds half made, tried to climb from 12 of them to saddles, and drove the bonds from 20 other starts, and found 11 paths, repeats included. The choices were of these sorts: with the molecule's Si brought to an N atom bonded to two Si, and its Cl to a Si atom bonded to three N, across the bond between those; with the molecule's Si brought to an N atom bonded to two Si, and its Cl to a Si atom bonded to three N; with the molecule's Si brought to an N atom bonded to three Si, and its Cl to a Si atom bonded to three N, across the bond between those; with the molecule's Si brought to an N atom bonded to three Si, and its Cl to a Si atom bonded to three N. A second learned potential made 128 further searches for saddles and relaxed 200 poses of the adsorbed gas. 4 of the lowest paths were then tried in DFT. The record gives one that runs downhill from the gas if there is one, and otherwise the lowest, preferring those without side reactions. Each saddle has a negative curvature in DFT, and was followed down on both sides. A lower path, or another reaction altogether, may exist. Any barrier between the gas and the path's start wasn't searched for in DFT.", "zero_point_terms": "They are harmonic, from the vibrations of 12 atoms at and around the reacting bonds, with all the others held. Each is for r²SCAN+rVV10's own states, and needn't suit a method whose value is between others. DFT's are from central differences of 0.03 Å, which soften the turning of an X–H, so that a free H₂'s or HF's reads up to about 200i cm⁻¹. "}, "known_errors": ["This sort of step missed our check against measurements. Against 2 measured activation energies of water's and methanol's sticking on Si(001), with zero-point terms added, r²SCAN+rVV10 was off by 0.45 eV on average (123% of their mean size), and too low in each. On the same structures the error was 0.27 eV (74%) in HSE06-D3(BJ), 0.33 eV (92%) in rev-vdW-DF2, 0.15 eV (40%) in RPBE. An apparent activation energy of sticking is only a rough measure of the saddle's energy from the gas. No precursor was checked. These checks, and any counts of repeated searches, are from calculations in our DFT code, another code. On our DFT code's structures for 81 cases, VASP's barriers and energies differed from that code's by a mean 0.016 eV in r²SCAN+rVV10 (1.4% of their mean size), by 0.009 eV or less in HSE06-D3(BJ) and RPBE (under 1%), and by 0.031 eV in rev-vdW-DF2 (3%). In the 38 quickest of 64 cases that were repeated whole, r²SCAN+rVV10's values differed by a median 0.013 eV (1%). But three of those searches ended with another path or site, and had values up to fourfold, or 1.5 eV, apart.", "In 97 random steps of this kind, searched with one potential, a second search with twice the tries found a path more than 0.1 eV lower, or one with no barrier, in 16, where barriers averaged 0.9 eV. Three slower ones hadn't ended, and neither search can find a mechanism that wasn't among its routes.", "In our DFT code, a finer k-mesh moved barriers and reaction energies by under 0.01 eV on average (under 1%), and by 0.17 eV at most.", "Energies are electronic ones, extrapolated to no smearing, with no zero-point, thermal or entropy terms and no spin–orbit coupling. They hold for this slab and coverage, and the slab's size wasn't varied for this case."], "reacting_bonds": {"site_and_mechanism": "with the molecule's Si brought to an N atom bonded to two Si, and its Cl to a Si atom bonded to three N", "bonds_to_form": ["Si124–N101", "Cl126–Si86"], "bonds_to_break": ["Si124–Cl126"]}, "outcome": "One saddle was found on the path.", "values": [{"quantity": "barrier", "definition": "The energy of the saddle less that of the path's start.", "eV": {"r²SCAN+rVV10": 0.09, "HSE06-D3(BJ)": 0.1, "rev-vdW-DF2": 0.12, "RPBE": 0.08}, "agreement": "The slab's 3 methods with dispersion span 0.03 eV.", "zero_point_term_to_add_eV": {"r²SCAN+rVV10": -0.01}}, {"quantity": "saddle's energy from the gas", "definition": "The energy of the saddle less that of the reactants apart. It's negative where the saddle lies below the gas's level.", "eV": {"r²SCAN+rVV10": -2.83, "HSE06-D3(BJ)": -3.15, "rev-vdW-DF2": -2.61, "RPBE": -0.99}, "agreement": "The slab's 3 methods with dispersion agree on the sign, and span 0.54 eV, or 19% of r²SCAN+rVV10's value. RPBE, without dispersion, has the same sign as r²SCAN+rVV10.", "zero_point_term_to_add_eV": {"r²SCAN+rVV10": 0.05}}, {"quantity": "reverse barrier", "definition": "The energy of the saddle less that of the path's end.", "eV": {"r²SCAN+rVV10": 0.03, "HSE06-D3(BJ)": 0.04, "rev-vdW-DF2": 0.0, "RPBE": 0.04}, "agreement": "The slab's 3 methods with dispersion span 0.04 eV.", "zero_point_term_to_add_eV": {"r²SCAN+rVV10": -0.01}}, {"quantity": "adsorption energy", "definition": "The energy of the path's start less that of the reactants apart. It's negative where the gas binds. In that state Si86–Cl126 and N101–Si124 formed already, though none of the step's bonds has parted. Places near the reacting sites were searched, and DFT also began from the lowest pose of a separate search over the whole face.", "eV": {"r²SCAN+rVV10": -2.92, "HSE06-D3(BJ)": -3.25, "rev-vdW-DF2": -2.73, "RPBE": -1.06}, "agreement": "The slab's 3 methods with dispersion agree on the sign, and span 0.52 eV, or 18% of r²SCAN+rVV10's value. RPBE, without dispersion, has the same sign as r²SCAN+rVV10.", "zero_point_term_to_add_eV": {"r²SCAN+rVV10": 0.06}}, {"quantity": "reaction energy", "definition": "The energy of the path's end less that of the reactants apart. It's negative where the step releases energy. The product is the minimum in which this path ends, and may not be the lowest.", "eV": {"r²SCAN+rVV10": -2.86, "HSE06-D3(BJ)": -3.19, "rev-vdW-DF2": -2.61, "RPBE": -1.03}, "agreement": "The slab's 3 methods with dispersion agree on the sign, and span 0.58 eV, or 20% of r²SCAN+rVV10's value. RPBE, without dispersion, has the same sign as r²SCAN+rVV10.", "zero_point_term_to_add_eV": {"r²SCAN+rVV10": 0.06}}, {"quantity": "reaction energy to the lowest product found", "definition": "The same equation's energy, to the lowest product of a separate search over sites and conformers, which a learned potential proposed and DFT relaxed. No path to that product was calculated. This case's series take this value. Its route or site, before it relaxed: with the molecule's Si brought to an N atom bonded to two Si, and its Cl to a Si atom bonded to three N, across the bond between those. In it Si89 is bonded to N83, N101, N95 and Cl126; N101 is bonded to Si124, Si89 and Si65; Si124 is bonded to N101, Cl125, Cl127 and Cl128; Cl126 is bonded to Si89.", "eV": {"r²SCAN+rVV10": -3.37, "HSE06-D3(BJ)": -3.69, "rev-vdW-DF2": -3.12, "RPBE": -1.5}, "agreement": "The slab's 3 methods with dispersion agree on the sign, and span 0.57 eV, or 17% of r²SCAN+rVV10's value. RPBE, without dispersion, has the same sign as r²SCAN+rVV10."}], "rate_constants": {"about": "log₁₀ of rates in s⁻¹ over one saddle at one site, by harmonic transition-state theory. Each takes its method's energies, and r²SCAN+rVV10's quantum vibrations of the atoms that the zero-point terms cover, with those under 50 cm⁻¹ raised to that. The spread is that of the methods with dispersion. It isn't the whole error, since tunnelling, other paths, anharmonic motion and the other atoms' entropy are left out. None is given where a barrier is too low for the theory, or from a molecule that the method binds by under 3kT. They haven't been checked against measurements, and aren't rates of growth or etching.", "tables": [{"of": "From the path's start over the saddle. The molecule can desorb instead, so this doesn't rank gases by how readily they react.", "rates": [{"celsius": 100, "log10_per_second": {"r²SCAN+rVV10": 11.5, "HSE06-D3(BJ)": 11.4, "rev-vdW-DF2": 11.2, "RPBE": 11.8}, "spread_in_decades": 0.3}, {"celsius": 200, "log10_per_second": {"r²SCAN+rVV10": 11.8, "HSE06-D3(BJ)": 11.7, "rev-vdW-DF2": 11.6, "RPBE": 12.0}, "spread_in_decades": 0.2}, {"celsius": 300, "log10_per_second": {"r²SCAN+rVV10": 12.0, "HSE06-D3(BJ)": 11.9, "rev-vdW-DF2": 11.8, "RPBE": 12.1}, "spread_in_decades": 0.2}, {"celsius": 400, "log10_per_second": {"r²SCAN+rVV10": 12.1, "HSE06-D3(BJ)": 12.0, "rev-vdW-DF2": 11.9, "RPBE": 12.2}, "spread_in_decades": 0.2}]}]}, "notes": ["In the potential, 4 of the 11 paths that were found reached the product with no saddle.", "HSE06-D3(BJ)'s exact exchange is on VASP's coarser grid (PRECFOCK = Fast). "], "states": {"about": "All of these are r²SCAN+rVV10's, unless a key names another method. An atom's number is its place in the cell, and a bonded neighbour is any atom within about 1.3 times the sum of the covalent radii, which at a saddle can be a mere contact. Energies count from the surface before the step, with any arriving gas far away. An imaginary wavenumber is from DFT's curvature along a direction that the optimiser's model gave, so its size is roughly a lower limit. A slab's gap and edges are those of the whole thin slab at its k-points, surface states and underside included, so they aren't the material's own. Where a molecule has no bound empty level, its LUMO is a state of its box. The dipole is the whole cell's, and is positive where its positive end is on top. Bader's charges are from VASP's smooth valence density, in basins that critic2 found, and in tests lay up to 0.23 e from those of our DFT code (about 6% of Si's, and 10% of H's). ", "in_order": [{"state": "the surface before the step", "is": "a minimum", "bonded_neighbours_Å": {"Si86": "N97 1.60, N80 1.70, N95 1.74", "N101": "Si89 1.60, Si65 1.68"}, "bader_charges_e": {"Si86": 2.91, "N101": -2.15}, "gap_eV": {"r²SCAN+rVV10": 2.87, "HSE06-D3(BJ)": 3.77}, "band_edges_from_the_vacuum_eV": {"r²SCAN+rVV10": {"highest_filled": -6.21, "lowest_empty": -3.34}, "HSE06-D3(BJ)": {"highest_filled": -6.76, "lowest_empty": -2.99}}, "dipole_e_Å": -1.16}, {"state": "the arriving gas", "is": "a molecule of SiCl₄", "lengths_Å": {"Si124–Cl126": 2.02}, "bonded_neighbours_Å": {"Si124": "Cl126 2.02, Cl128 2.02, Cl127 2.02, Cl125 2.02", "Cl126": "Si124 2.02"}, "bader_charges_e": {"Si124": 2.91, "Cl126": -0.73}, "homo_lumo_gap_eV": {"r²SCAN+rVV10": 7.12, "HSE06-D3(BJ)": 7.92}}, {"state": "the path's start", "is": "a minimum", "energy_eV": -2.92, "lengths_Å": {"Si124–N101": 1.72, "Cl126–Si86": 2.28, "Si124–Cl126": 2.28}, "bonded_neighbours_Å": {"Si86": "N97 1.61, N80 1.73, N95 1.76, Cl126 2.28", "N101": "Si124 1.72, Si89 1.72, Si65 1.77", "Si124": "N101 1.72, Cl128 2.08, Cl127 2.20, Cl126 2.28, Cl125 2.28", "Cl126": "Si124 2.28, Si86 2.28"}, "bader_charges_e": {"Si86": 2.99, "N101": -2.27, "Si124": 2.84, "Cl126": -0.72, "sum over the atoms from the gas": -0.01}, "gap_eV": {"r²SCAN+rVV10": 2.24, "HSE06-D3(BJ)": 3.08}, "dipole_e_Å": -0.72, "other_bonds_since_the_reactants": "Si89–Cl125 and Si93–Cl127 formed"}, {"state": "the saddle", "is": "a saddle", "energy_eV": -2.83, "lengths_Å": {"Si124–N101": 1.69, "Cl126–Si86": 2.09, "Si124–Cl126": 2.85}, "angles_deg": {"Cl126–Si124–N101": 85, "Si124–Cl126–Si86": 102}, "bonded_neighbours_Å": {"Si86": "N97 1.62, N80 1.75, N95 1.79, Cl126 2.09", "N101": "Si124 1.69, Si89 1.74, Si65 1.79", "Si124": "N101 1.69, Cl128 2.04, Cl127 2.12, Cl125 2.19", "Cl126": "Si86 2.09"}, "bader_charges_e": {"Si86": 3.03, "N101": -2.26, "Si124": 2.85, "Cl126": -0.74, "sum over the atoms from the gas": -0.03}, "gap_eV": {"r²SCAN+rVV10": 2.08, "HSE06-D3(BJ)": 2.93}, "dipole_e_Å": -0.6, "other_bonds_since_the_reactants": "Si89–Cl125 and Si93–Cl127 formed"}, {"state": "the path's end", "is": "a minimum", "energy_eV": -2.86, "lengths_Å": {"Si124–N101": 1.68, "Cl126–Si86": 2.05, "Si124–Cl126": 3.36}, "bonded_neighbours_Å": {"Si86": "N97 1.62, N80 1.77, N95 1.82, Cl126 2.05", "N101": "Si124 1.68, Si89 1.75, Si65 1.80", "Si124": "N101 1.68, Cl128 2.01, Cl127 2.08, Cl125 2.15", "Cl126": "Si86 2.05"}, "bader_charges_e": {"Si86": 3.03, "N101": -2.26, "Si124": 2.9, "Cl126": -0.77, "sum over the atoms from the gas": -0.01}, "gap_eV": {"r²SCAN+rVV10": 2.44, "HSE06-D3(BJ)": 3.29}, "dipole_e_Å": -0.58, "other_bonds_since_the_reactants": "Si89–Cl125 and Si93–Cl127 formed"}]}, "structures": {"about": "Positions in Å of the reacting groups and the atoms that hold them, with the vacuum along +z. The slab is periodic in its plane, so two bonded atoms may be printed a cell apart. The minima and saddles are r²SCAN+rVV10's.", "the path's start": "Si65 5.07 9.14 11.58; N80 2.05 9.02 11.56; Si86 1.37 9.85 12.92; Si89 3.82 11.61 12.89; Si93 7.86 9.09 12.93; N95 2.14 11.42 13.14; N97 -0.23 9.89 13.04; N101 4.59 10.07 13.01; Si124 4.57 9.78 14.71; Cl125 4.51 12.05 14.91; Cl126 2.44 8.97 14.74; Cl127 6.56 8.84 14.77; Cl128 4.55 9.54 16.78", "the saddle": "Si65 5.08 9.12 11.58; N80 2.02 9.01 11.59; Si86 1.33 9.80 13.00; Si89 3.79 11.56 12.89; Si93 7.92 9.11 12.89; N95 2.13 11.39 13.16; N97 -0.28 9.93 13.02; N101 4.58 10.02 13.04; Si124 4.81 9.85 14.71; Cl125 4.63 12.02 14.94; Cl126 2.10 8.94 14.74; Cl127 6.76 9.01 14.85; Cl128 4.42 9.30 16.64", "the path's end": "Si65 5.09 9.12 11.58; N80 2.00 9.00 11.61; Si86 1.29 9.76 13.04; Si89 3.78 11.55 12.90; Si93 7.96 9.11 12.88; N95 2.13 11.36 13.20; N97 -0.31 9.99 13.00; N101 4.60 10.01 13.07; Si124 4.98 9.94 14.70; Cl125 4.73 12.07 14.92; Cl126 1.81 8.82 14.78; Cl127 6.88 9.11 14.92; Cl128 4.32 9.27 16.48"}, "run_times": ["search for the step's paths with the learned potential PET-MAD and D3(BJ) (128 atoms): 5,543 s on 16 vCPUs (AMD EPYC).", "first guesses at the step's saddles with the learned potential PET-MAD and D3(BJ) (128 atoms): 472 s on 16 vCPUs (AMD EPYC).", "searches for saddles and their ends with a learned potential, and not DFT, 3 runs (128 atoms): 5 to 206 s each on one shared H100.", "turning groups about their bonds, with no energies: 3 s on 4 vCPUs (Intel Xeon).", "relaxations with a learned potential, and not DFT, 2 runs (128 atoms): 30 to 33 s each on one shared H100.", "checks of the proposed structures with the learned potential PET-MAD and D3(BJ), 2 runs (128 atoms): 28 to 1,828 s each on 8 vCPUs (AMD EPYC, AMD EPYC 9755).", "r²SCAN+rVV10 relaxation in VASP, with the learned potential PET-MAD choosing the steps, 4 runs (123 to 128 atoms): 289 to 726 s each on 32 vCPUs (AMD EPYC, Intel Xeon).", "r²SCAN+rVV10 single point in VASP, after a rough start in RPBE, 9 runs (123 to 128 atoms): 240 to 1,274 s each on 32 vCPUs (AMD EPYC, Intel Xeon).", "r²SCAN+rVV10 relaxation of a molecule in VASP, with the learned potential PET-MAD choosing the steps (5 atoms): 163 s on 8 vCPUs (AMD EPYC).", "r²SCAN+rVV10 single point of a molecule in VASP, after a rough start in RPBE (5 atoms): 91 s on 8 vCPUs (AMD EPYC).", "r²SCAN+rVV10 search for saddles and their ends in VASP, with the learned potential PET-MAD choosing the steps, 2 runs (128 atoms): 6,613 to 38,473 s each on 32 vCPUs (AMD EPYC).", "search for the lowest product with the learned potential PET-MAD and D3(BJ) (128 atoms): 629 s on 16 vCPUs (AMD EPYC 9755).", "r²SCAN+rVV10 relaxation in VASP, by a preconditioned L-BFGS, 2 runs (128 atoms): 847 to 1,142 s each on 32 vCPUs (AMD EPYC, Intel Xeon).", "rev-vdW-DF2 single point in VASP, after a rough start in RPBE, 5 runs (123 to 128 atoms): 144 to 232 s each on 16 vCPUs (AMD EPYC, Intel Xeon).", "RPBE single point in VASP, after a rough start in RPBE, 5 runs (123 to 128 atoms): 122 to 322 s each on 16 vCPUs (AMD EPYC, Intel Xeon).", "HSE06-D3(BJ) single point in VASP, after a rough start in RPBE, 5 runs (123 to 128 atoms): 370 to 539 s each on 32 vCPUs (AMD EPYC, Intel Xeon).", "rev-vdW-DF2 single point of a molecule in VASP, after a rough start in RPBE (5 atoms): 49 s on 8 vCPUs (AMD EPYC).", "RPBE single point of a molecule in VASP, after a rough start in RPBE (5 atoms): 23 s on 8 vCPUs (Intel Xeon).", "HSE06-D3(BJ) single point of a molecule in VASP, after a rough start in RPBE (5 atoms): 42 s on 8 vCPUs (AMD EPYC).", "r²SCAN+rVV10 force constants by finite differences in VASP, 4 runs (123 to 128 atoms): 3,297 to 13,083 s each on 32 vCPUs (AMD EPYC).", "r²SCAN+rVV10 force constants by finite differences in VASP (5 atoms): 1,068 s on 8 vCPUs (Intel Xeon)."]}